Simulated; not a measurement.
{"formula": "La3SbAsO", "space_group": "P2_1/m", "property": "orbital make-up of the electronic states", "method": {"name": "r²SCAN+rVV10, with Löwdin's projections of the states", "program": "our DFT code", "known_error": "In our tests on 61 crystals, our DFT code and VASP agreed within 0.05 eV on a centre and 1 point on a share nine times in ten, but another choice of orbitals often changes a share by 10 to 60% of itself, and typically moves a centre by 0.1 eV, or by 0.3 for an early metal's d and 0.7 for a metal's p."}, "notes": ["Our DFT code projects the states on free atoms' orbitals, made orthogonal by Löwdin's method, and our own script averages over energy, so counts and shares are approximate.", "A shell's centre is the mean energy of the middle 80% of its filled states, over all its element's atoms, and its marks are the means around their 10% and 90% points. Its count includes its share of the bonds, so a formally empty shell has one too.", "What a shell has below the lowest energy that is counted, as in the 2s bands of N, O and F, is left out, so its count can be short.", "Energies are from the Fermi level, and states are counted down to −12 eV, or −17 for Sb 5s and As 4s. A shell may have gaps between its marks, so its centre is a mean and needn't be a level. Weight in a distant band can pull a mark far out, and the centre too.", "Densities of states are of both spins, and are converged to about 5%, except beside narrow peaks and in dips. Those at the Fermi level are averaged over about 0.1 eV, so beside a steep edge they take in its tail.", "The rest of the states lies in shells that aren't named, such as most elements' outer s, or in no orbital, as between the atoms. Most metals' empty p shells aren't projected on, so their neighbours' counts and shares take in part of that weight.", "The d shell of La is wide enough to take in part of the neighbours' states, so its weight in the filled states and at the Fermi level can be too high.", "The f shell of La is empty in the free atom, so its count is mixed in from other states, and its weight in the filled states and at the Fermi level depends much on the projection.", "These states are calculated without spin–orbit coupling, which would split Sb 5p."], "caution": "The crystal's structure or ground state is in some doubt; see the notes after the results.", "values": {"filled_shells": {"La 5d": {"electrons_per_atom": 1.8, "centre_eV": -2.98, "lower_mark_eV": -7.5, "upper_mark_eV": -0.5}, "La 4f": {"electrons_per_atom": 0.2, "centre_eV": -2.81, "lower_mark_eV": -5.6, "upper_mark_eV": -0.8}, "Sb 5s": {"electrons_per_atom": 1.5, "centre_eV": -9.09, "lower_mark_eV": -9.2, "upper_mark_eV": -8.7}, "Sb 5p": {"electrons_per_atom": 3.8, "centre_eV": -2.2, "lower_mark_eV": -3.2, "upper_mark_eV": -1.5}, "As 4s": {"electrons_per_atom": 1.5, "centre_eV": -10.5, "lower_mark_eV": -10.6, "upper_mark_eV": -10.3}, "As 4p": {"electrons_per_atom": 3.8, "centre_eV": -2.55, "lower_mark_eV": -3.4, "upper_mark_eV": -1.8}, "O 2p": {"electrons_per_atom": 4.7, "centre_eV": -5.05, "lower_mark_eV": -5.4, "upper_mark_eV": -4.2}}, "states_at_the_fermi_level_per_eV_per_atom": 0.4, "mean_states_per_eV_per_atom_in_ranges_from_the_fermi_level": {"−1.5 to 0 eV": 0.18, "−0.3 to 0 eV": 0.37, "0 to 0.3 eV": 0.4, "0 to 1.5 eV": 0.72}, "shares_at_the_fermi_level_percent": {"La 5d": 75, "La 4f": 7, "Sb 5p": 3, "As 4p": 2, "O 2p": 2, "the rest": 11}, "states_at_the_fermi_level_per_eV_per_atom_of_its_element": {"La 5d": 0.6, "La 4f": 0.052, "Sb 5s": 0.002, "Sb 5p": 0.074, "As 4s": 0.008, "As 4p": 0.047, "O 2p": 0.038}}, "structure": {"cell": {"a": 9.089, "b": 4.31, "c": 9.318, "beta": 101.15}, "sites": [["La", "2e", 0.078, 0.25, 0.3308], ["La", "2e", 0.3313, 0.25, 0.9826], ["La", "2e", 0.6102, 0.25, 0.3509], ["Sb", "2e", 0.6693, 0.25, 0.7221], ["As", "2e", 0.1549, 0.25, 0.6594], ["O", "2e", 0.5857, 0.25, 0.0903]], "relaxed_in": "r²SCAN+rVV10", "starting_structure": "a calculated one from the Alexandria database"}, "ground_state": {"method": "r²SCAN+rVV10", "program": "our DFT code", "energy_above_hull_meV_per_atom": 47, "magnetic_order": "ferromagnetic", "kind_of_order_is_decided_in_this_method": false}, "notes_on_the_results": {"notes": ["Within 1.5 eV of the Fermi level the density of states, per eV and atom and averaged over about 0.1 eV, is highest (1.58) at the upper end of that range. Within 1.5 eV of the Fermi level it is lowest (0.013) at −0.75 eV.", "The remaining notes are on the crystal's structure and ground state.", "The magnetic order is undecided, since no order with opposed spins was tried. DFT often gives a metal weak moments that the real one lacks, so this one's may not be real."]}, "run_times": {"this_property": ["Our DFT code, r²SCAN+rVV10 single point with density of states (12 atoms, 128 k-points, 960-point k-mesh for the density of states, spin-polarised): 2.6 min on 16 vCPUs (AMD EPYC)."]}}